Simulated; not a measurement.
{"formula": "Zr6Ir7Ga16", "space_group": "Fm-3m", "property": "Raman spectrum", "method": {"name": "harmonic modes at Γ, from force constants by perturbation theory in r²SCAN", "program": "The DFT code, with our own scripts for the modes and their symmetries", "known_error": "In our tests on 8 metals, half of 23 measured Raman lines were met within 2.1%, but three were 13 to 15% off; none of those crystals had an imaginary mode at Γ."}, "notes": ["The lines' areas aren't calculated.", "A negative frequency is an imaginary one.", "The k-points can move a metal's low modes far: in our tests a denser mesh raised one by half in one metal, and made a large imaginary one real in another.", "The values leave out spin–orbit coupling."], "caution": "Some of these results are doubtful; see the notes after them.", "structure": {"cell": {"a": 12.337}, "sites": [["Zr", "24e", 0.3048, 0, 0], ["Ir", "4a", 0, 0, 0], ["Ir", "24d", 0, 0.25, 0.25], ["Ga", "32f", 0.1227, 0.1227, 0.1227], ["Ga", "32f", 0.3451, 0.3451, 0.3451]], "relaxed_in": "r²SCAN", "starting_structure": "a calculated one from the Materials Project"}, "values": {"lines_allowed_by_symmetry": 11, "strongest_line_cm-1": null, "strongest_line_percent_of_area": null, "strongest_line_efficiency_1e-9_per_cm_per_sr": null, "total_efficiency_1e-9_per_cm_per_sr": null, "lines": [{"frequency_cm-1": -42, "symmetry": "Eg", "kinetic_energy_and_motion": "Zr 95%"}, {"frequency_cm-1": 99, "symmetry": "T2g", "kinetic_energy_and_motion": "Ga 63%, Zr 37%"}, {"frequency_cm-1": 109, "symmetry": "A1g", "kinetic_energy_and_motion": "Zr 62%, Ga 38%"}, {"frequency_cm-1": 145, "symmetry": "T2g", "kinetic_energy_and_motion": "Ga 96%"}, {"frequency_cm-1": 165, "symmetry": "Eg", "kinetic_energy_and_motion": "Ga 96%"}, {"frequency_cm-1": 173, "symmetry": "T2g", "kinetic_energy_and_motion": "Ga 98%"}, {"frequency_cm-1": 175, "symmetry": "A1g", "kinetic_energy_and_motion": "Ga 65%, Zr 35%"}, {"frequency_cm-1": 200, "symmetry": "T2g", "kinetic_energy_and_motion": "Ga 65%, Zr 35%"}, {"frequency_cm-1": 204, "symmetry": "A1g", "kinetic_energy_and_motion": "Ga 97%"}, {"frequency_cm-1": 236, "symmetry": "Eg", "kinetic_energy_and_motion": "Ga 100%"}, {"frequency_cm-1": 253, "symmetry": "T2g", "kinetic_energy_and_motion": "Ga 78%, Zr 22%"}], "optical_modes_by_where_symmetry_allows_them": {"Raman": "3A1g + 3Eg + 5T2g", "infrared": "9T1u", "neither Raman nor infrared": "3A2u + 3Eu + 3T1g + 5T2u"}}, "ground_state": {"method": "r²SCAN", "program": "dft", "energy_above_hull_meV_per_atom": 54, "magnetic_order": "none"}, "notes_on_the_results": {"notes": ["In r²SCAN the crystal has no gap, so any laser would be in resonance.", "An imaginary frequency means that in r²SCAN the crystal would distort along that vibration. Moving the atoms along the vibration at 42i cm⁻¹ would lower the space group to I4/mmm, or further, depending on how its components are combined.", "Its harmonic spectrum, by frozen waves, has a mode of 59i cm⁻¹ at X, so the crystal may distort at 0 K, and all of this is for the undistorted structure."]}, "run_times": {"this_property": ["r²SCAN DFPT Γ-point phonons with their ground state (29 atoms, 6×6×6 k-mesh): 2.5 h on 16 vCPUs (Intel Xeon)."]}}